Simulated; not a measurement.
{"material": "4 layers of GaSe, stacked as AbbA CaaC AbbA BccB", "series": ["4 layers of GaSe: the stacking changes"], "method": "Plane-wave PAW DFT in VASP, with static nuclei and a dipole correction, for a free-standing stack. It's relaxed in r²SCAN+rVV10 at 480 eV and 12×12 k-points, and again in each of rev-vdW-DF2, optB86b-vdW and LDA, on that method's own lattice. The lattice is the lone layer's. HSE06-D3(BJ) gives single points on the r²SCAN+rVV10 structures, at 350 eV and 6×6 k-points. Levels are generalised Kohn–Sham ones, on the mesh and the lines of symmetry, or for HSE06 on its mesh and at the main method's edges and valleys. Spin–orbit coupling is left out unless it's named, and starts with spin were tried in r²SCAN+rVV10. Each layer's type of structure is assumed, and it may never have been made in that form. The stacking is chosen, and keeps its threefold symmetry. It needn't be the lowest. The FFT grids are set by hand, so that compared runs share them, and VASP warns wherever one is under its accurate size.", "definitions": "A stacking's letters are its planes' sites from the bottom, with capitals for the anions and a space between layers. Two layers are parallel if the sites run the same way from the first plane of each to its second. The binding energy is against the layers alone on the same lattice, per area of one interface, and a spacing is between the facing planes of atoms. The potential's step is the electrostatic potential in the vacuum above less that below, and so is positive where the dipole points up. An electron's vacuum level is that much higher below than above. The polarisation is the dipole per area, which is ε₀ times the step. The moved electrons are those that cross the middle of a gap as the layers are put together.", "known_errors": ["Against measurements, r²SCAN+rVV10's mean absolute error, as a share of their mean, is 16% for the steps of BN's and four dichalcogenides' parallel stacks of 2 to 6 layers (chiefly Wang et al., arXiv:2108.07659, and Cao et al., arXiv:2407.20303; 14 values, mostly too low; 18% in changes between like cases, with 13 of 16 the right way; mark met); 0.3% for hexagonal layers' lattice constants, against their bulk crystals' (11 values, mostly too high; 2.2% in changes between like cases, with 53 of 53 the right way; mark met); 1.6% for the distances between layers' middles, against their bulk crystals' (13 values, mostly too high; 3.4% in changes between like cases, with 67 of 67 the right way; mark met). The marks are our own, and were set beforehand.", "r²SCAN+rVV10's steps are 10% off measured ones in bilayers and 20% in thicker stacks, for BN and dichalcogenides. It puts MoS₂'s above those of WS₂, MoSe₂ and WSe₂, where the one study of all four puts it lowest.", "The LDA has no long-range dispersion. Its binding energies in an early sample of bilayers differ from r²SCAN+rVV10's by 34% (144 cases, mostly below, and 50% at worst).", "Band edges and gaps weren't checked against measurements. These methods' gaps, HSE06's included, are usually under a free layer's quasiparticle gap."], "layers": [{"layer": "GaSe", "structure": "of GaSe's type", "r²SCAN+rVV10": {"own_lattice_constant_A": 3.751, "strain_percent": 0.0, "size_of_its_own_step_V": 0.0}}], "each_layer_against_the_one_below": ["parallel", "parallel", "parallel"], "lattice_constant_A": {"r²SCAN+rVV10": 3.751, "rev-vdW-DF2": 3.783, "optB86b-vdW": 3.773, "LDA": 3.706}, "binding_energy_meV_per_A2": {"r²SCAN+rVV10": 15.01, "LDA": 8.88}, "spacings_from_the_bottom_A": {"r²SCAN+rVV10": [3.309, 3.304, 3.308], "rev-vdW-DF2": [3.213, 3.21, 3.212], "optB86b-vdW": [3.214, 3.21, 3.213], "LDA": [3.099, 3.097, 3.098]}, "potential's_step_mV": {"r²SCAN+rVV10": -17.5, "rev-vdW-DF2": -23.7, "optB86b-vdW": -23.5, "LDA": -30.2, "HSE06-D3(BJ)": -15.4}, "methods_agree_on_its_sign": "yes", "polarisation_pC_per_m": {"r²SCAN+rVV10": -0.155, "rev-vdW-DF2": -0.21, "optB86b-vdW": -0.208, "LDA": -0.267, "HSE06-D3(BJ)": -0.136}, "rise_of_the_mean_potential_at_the_atoms_from_each_layer_to_the_next_mV": {"r²SCAN+rVV10": [25.8, -18.3, -24.9], "rev-vdW-DF2": [38.1, -25.1, -36.9], "rev-vdW-DF2 with spin–orbit coupling": [38.2, -25.2, -37.0], "optB86b-vdW": [36.1, -24.5, -35.2], "LDA": [43.2, -32.2, -41.3], "HSE06": [23.9, -15.7, -23.6]}, "electrons_moved_up_across_each_gap_1e12_per_cm2": {"r²SCAN+rVV10": [-0.73, 0.65, 0.71]}, "gap_eV": {"r²SCAN+rVV10": 1.711, "rev-vdW-DF2": 1.025, "rev-vdW-DF2 with spin–orbit coupling": 1.007, "optB86b-vdW": 1.113, "LDA": 1.194, "HSE06": 2.124}, "valence_and_conduction_edges_against_the_vacuum_above_eV": {"r²SCAN+rVV10": [-5.51, -3.798], "rev-vdW-DF2": [-5.451, -4.425], "rev-vdW-DF2 with spin–orbit coupling": [-5.428, -4.421], "optB86b-vdW": [-5.42, -4.307], "LDA": [-5.356, -4.163], "HSE06": [-5.742, -3.618]}, "their_places": {"r²SCAN+rVV10": ["0.07 of the way from Γ to K, with 14%, 35%, 36% and 15% on the layers from the bottom", "Γ, with 20%, 32%, 31% and 18% on the layers from the bottom"], "rev-vdW-DF2 with spin–orbit coupling": ["0.11 of the way from Γ to K, with 14%, 34%, 36% and 16% on the layers from the bottom", "Γ, with 22%, 30%, 28% and 20% on the layers from the bottom"], "HSE06": ["0.08 of the way from Γ to M, with 13%, 35%, 37% and 14% on the layers from the bottom", "Γ, with 20%, 32%, 31% and 18% on the layers from the bottom"]}, "r²SCAN+rVV10_structure": {"cell_A": [[3.2484, -1.8754, 0.0], [3.2484, 1.8754, 0.0], [0.0, 0.0, 43.0]], "fractional_positions": {"Se": "0.0000 0.0000 0.1634; 0.0000 0.0000 0.2740; 0.6667 0.6667 0.3509; 0.6667 0.6667 0.4616; 0.0000 0.0000 0.5384; 0.0000 0.0000 0.6491; 0.3333 0.3333 0.7260; 0.3333 0.3333 0.8366", "Ga": "0.3333 0.3333 0.1904; 0.3333 0.3333 0.2470; 0.0000 0.0000 0.3780; 0.0000 0.0000 0.4345; 0.3333 0.3333 0.5655; 0.3333 0.3333 0.6220; 0.6667 0.6667 0.7530; 0.6667 0.6667 0.8096"}}, "run_times": ["r²SCAN+rVV10 relaxation in VASP, 2 runs (4 atoms): 342 to 407 s each on 8 vCPUs (AMD EPYC).", "r²SCAN+rVV10 relaxation in VASP (16 atoms): 1,238 s on 32 vCPUs (AMD EPYC).", "r²SCAN+rVV10 relaxation in VASP (4 atoms): 218 s on 16 vCPUs (AMD EPYC).", "r²SCAN+rVV10 single point and bands in VASP (16 atoms): 794 s on 32 vCPUs (Intel Xeon).", "rev-vdW-DF2 relaxation in VASP, 2 runs (4 atoms): 113 to 240 s each on 8 vCPUs (Intel Xeon).", "rev-vdW-DF2 relaxation in VASP (16 atoms): 1,961 s on 16 vCPUs (AMD EPYC).", "rev-vdW-DF2 single point and bands in VASP (16 atoms): 311 s on 32 vCPUs (AMD EPYC).", "rev-vdW-DF2 single point and bands with spin–orbit coupling in VASP (16 atoms): 1,828 s on 32 vCPUs (AMD EPYC).", "optB86b-vdW relaxation in VASP, 2 runs (4 atoms): 100 to 213 s each on 8 vCPUs (AMD EPYC, Intel Xeon).", "optB86b-vdW relaxation in VASP (16 atoms): 1,226 s on 16 vCPUs (AMD EPYC).", "optB86b-vdW single point and bands in VASP (16 atoms): 422 s on 32 vCPUs (Intel Xeon).", "LDA relaxation in VASP, 2 runs (4 atoms): 64 to 106 s each on 8 vCPUs (AMD EPYC, Intel Xeon).", "LDA relaxation in VASP (16 atoms): 441 s on 16 vCPUs (Intel Xeon).", "LDA single point and bands in VASP (16 atoms): 295 s on 32 vCPUs (AMD EPYC).", "r²SCAN+rVV10 single points with spin in VASP (16 atoms): 1,784 s on 32 vCPUs (AMD EPYC).", "r²SCAN+rVV10 single points of the layers, together and alone, in VASP (16 atoms): 727 s on 32 vCPUs (AMD EPYC).", "HSE06-D3(BJ) single point in VASP (16 atoms): 2,226 s on 32 vCPUs (AMD EPYC)."]}